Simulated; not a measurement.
{"formula": "La6Zn5Al", "space_group": "Cmmm", "property": "relaxed structure and formation energy", "method": {"name": "r²SCAN", "program": "dft", "known_error": "On alloys and other crystals with few anions or none in our tests, it missed measured formation enthalpies by 0.05 eV per atom and volumes by 1.5% on average. Its competing phases and elements may have used any of our builds. Put on one zero, their energies agreed within 0.13 meV per atom in nine of ten, but about one magnetic run in fifty ended in another state."}, "notes": ["A learned potential took the relaxation's first steps, and DFT finished it. No distortion of lower symmetry was looked for, except any that an order of spins or orbitals brings, so the crystal may be unstable against one.", "The hull is built from a list of measured and predicted phases of these elements, in the same method. Most of those were relaxed by a learned potential and then loosely by DFT, which in a few left the potential's cell as it was.", "The states at the Fermi level are averaged over about 0.1 eV.", "A label such as La1 counts that element's sites, in the structure's order.", "The formation energy is relative to double hcp La, hcp Zn and fcc Al.", "Our list of phases has no other structure of this formula, so none was compared."], "structure": {"cell": {"a": 5.316, "b": 15.953, "c": 7.553}, "sites": [["La", "4k", 0, 0, 0.249], ["La", "8n", 0, 0.3324, 0.252], ["Zn", "2b", 0.5, 0, 0], ["Zn", "4i", 0, 0.1661, 0], ["Zn", "4j", 0, 0.164, 0.5], ["Al", "2c", 0.5, 0, 0.5]], "relaxed_in": "r²SCAN", "before_relaxation": {"source": "a calculated one from the Alexandria database", "space_group": "Cmmm", "cell": {"a": 5.316, "b": 15.977, "c": 7.557}, "sites": [["La", "4k", 0, 0, 0.2492], ["La", "8n", 0, 0.333, 0.2523], ["Zn", "2b", 0.5, 0, 0], ["Zn", "4i", 0, 0.1663, 0], ["Zn", "4j", 0, 0.1645, 0.5], ["Al", "2c", 0.5, 0, 0.5]]}}, "values": {"formation_energy_eV_per_atom": -0.335, "energy_above_hull_meV_per_atom": 16, "cohesive_energy_eV_per_atom": 3.21, "band_gap_eV": 0.0, "states_at_fermi_level_per_eV_per_atom": 1.0, "unenhanced_sommerfeld_coefficient_mJ_per_K2_per_mol_of_atoms": 2.37, "density_g_per_cm3": 6.16, "volume_Å3_per_atom": 26.69, "magnetic_order": "none", "dimensions_of_bonding": 3, "is_polar": false, "nearest_neighbours_Å": {"La–Zn": 3.23, "La–Al": 3.26}, "neighbours": {"La1": "6 Zn (2 at 3.23, 2 at 3.25 and 2 at 3.26 Å), 2 Al at 3.27 Å and 6 La (1 at 3.76, 4 at 3.77 and 1 at 3.79 Å)", "La2": "7 Zn at 3.25 to 3.28 Å, 1 Al at 3.26 Å and 6 La at 3.74 to 3.81 Å", "Zn1": "8 La (4 at 3.26 and 4 at 3.28 Å)", "Zn2": "8 La (2 at 3.25, 2 at 3.26 and 4 at 3.27 Å)", "Zn3": "8 La (2 at 3.23, 4 at 3.25 and 2 at 3.27 Å)", "Al": "8 La (4 at 3.26 and 4 at 3.27 Å)"}, "shortest_distances_of_other_pairs_Å": {"Zn–Al": 3.73, "Zn–Zn": 3.75}, "lowest_mixture_of_other_formulas": [{"formula": "LaZn", "space_group": "Pm-3m", "share_of_atoms": 0.833, "formation_energy_eV_per_atom": -0.329, "structure_is_from": "the Materials Project"}, {"formula": "LaAl", "space_group": "Cmcm", "share_of_atoms": 0.167, "formation_energy_eV_per_atom": -0.466, "structure_is_from": "the Materials Project"}], "energy_above_that_mixture_meV_per_atom": 16}, "notes_on_the_results": {"notes": ["The relaxed crystal is itself among the listed phases, one from Alexandria.", "No lower state came from starting with parallel or opposed spins."]}, "run_times": {"relaxation_and_ground_state": ["The learned potential PET-MAD, first guess at the structure, which DFT may not use (12 atoms): 10 s on 4 vCPUs (AMD EPYC).", "r²SCAN single point, 9 runs (12 atoms): from 14 s (120 k-points, light settings) to 53 s (120 k-points, spin-polarised, light settings) on 4 vCPUs (AMD EPYC), summing to 4.9 min.", "r²SCAN single point, 3 runs: from 13 s (12 atoms, 320 k-points) to 18 s (24 atoms, 80 k-points, spin-polarised, light settings) on 16 vCPUs (AMD EPYC), summing to 47 s.", "r²SCAN relaxation (12 atoms, 144 k-points, 5 steps): 16 s on 16 vCPUs (AMD EPYC).", "r²SCAN single point with band energies (12 atoms, 144 k-points, bands at 134 k-points): 24 s on 16 vCPUs (AMD EPYC).", "Together these used 43 vCPU-minutes."]}}